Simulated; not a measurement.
{"formula": "MgRhF6", "space_group": "C2/m", "property": "magnetic ordering temperature, exchange couplings and magnons", "method": {"name": "r²SCAN+rVV10 fit to collinear orders' energies, with a classical Monte Carlo", "program": "The DFT code and UppASD 6.0.2", "known_error": "On insulators in our tests, it came within a quarter of the measured ordering temperature for 8 of 17, and was mostly too high."}, "notes": ["These values belong to the calculated collinear order, which may well not be the real one, and another order would have others.", "The couplings are from the energies of collinear orders, with the relaxed crystal held. 20 runs were made, in cells of up to 32 atoms. The k-meshes have 48 to 108 points. The order's distortion, which is averaged out of the structure, is left out of these runs too. It lowers the calculated order, so the model can understate that order's stability and its ordering temperature.", "The model leaves out anisotropy, which can hold a collinear order against a small gain.", "The Curie–Weiss temperature is much rougher than an ordering temperature, and can have the wrong sign where couplings compete.", "A coupling's neighbours are the number of such pairs that an atom of its first site has, on average.", "With the same couplings, quantum spins S would have mean-field and Curie–Weiss temperatures (S + 1)/S times as large as these classical ones.", "The remaining notes are on the crystal's structure and ground state.", "Without a U, the gap in r²SCAN+rVV10 of a compound with moments on an open d shell can be several times too narrow.", "r²SCAN+rVV10 can choose the wrong magnetic order, or give one to a crystal that really has none."], "caution": "Some of these results are doubtful; see the notes after them.", "values": {"curie_temperature_K": null, "mean_field_temperature_K": null, "curie_weiss_temperature_K": -14, "model_keeps_the_order": false, "magnon_bandwidth_meV": null, "mean_spins_with_what_they_induce_μB": {"Rh": 1.0}, "chief_couplings": [{"pair": "Rh–Rh", "distance_Å": 4.77, "neighbours": 4, "J_meV": 0.1}, {"pair": "Rh–Rh", "distance_Å": 4.91, "neighbours": 2, "J_meV": -1.06}, {"pair": "Rh–Rh", "distance_Å": 4.91, "neighbours": 2, "J_meV": -1.02}, {"pair": "Rh–Rh", "distance_Å": 6.42, "neighbours": 4, "J_meV": 0.02}]}, "structure": {"cell": {"a": 4.914, "b": 8.176, "c": 4.915, "beta": 103.54}, "sites": [["Mg", "2a", 0, 0, 0], ["Rh", "2d", 0, 0.5, 0.5], ["F", "4i", 0.2491, 0, 0.7386], ["F", "8j", 0.2378, 0.3476, 0.7469]], "relaxed_in": "r²SCAN+rVV10", "starting_structure": "a calculated one from the Alexandria database"}, "ground_state": {"method": "r²SCAN+rVV10", "program": "dft", "energy_above_hull_meV_per_atom": 47, "magnetic_order": "ferromagnetic", "kind_of_order_is_decided_in_this_method": false}, "notes_on_the_results": {"notes": ["They are fitted to E = −Σ J e·e over pairs of unit vectors, so a positive J favours parallel spins. There are 7 couplings, out to 7.7 Å, which take in those of longer bonds. Of the couplings, 3 are too small to tell from none, and taken as none. The fit misses the energies by 0.01 meV per spin, where those energies span 4.4 meV per spin. One of the orders lies 3.9 meV per spin below the calculated order.", "All of one atom's couplings add up to: Rh −3.70 meV.", "Cooled in UppASD, the model ends in a spiral or canted state, 3.9 meV per spin below this order. In that state the Rh–Rh pairs at 4.77 Å that are parallel in this order have a mean cosine of +0.04, and the Rh–Rh pairs at 4.91 Å that are parallel in this order have a mean cosine of −1.00.", "In a classical Monte Carlo (UppASD) the cooled state orders at 6.3 K, against 16 K in mean field. Since that state isn't the collinear order that was calculated, neither of its temperatures is given as a value. In one direction its order has next to no stiffness, since its layers or chains are hardly coupled or since couplings cancel, and a lone layer or chain of such spins never quite orders. So the Monte Carlo's figure is only an estimate: the temperature at which the order spreads across the finite sample that was simulated, or across one of its layers. Whether and where the real crystal orders would depend on its anisotropy and on quantum fluctuations, which are left out.", "The remaining notes are on the crystal's structure and ground state.", "The crystal lies 47 meV per atom above another structure of this formula, one from the Materials Project in space group R-3.", "The magnetic order is undecided, since an order that lay near or below parallel spins in rougher runs has no final run on this structure.", "A distortion to a lower symmetry strains the crystal by up to 0.8% and shifts atoms by up to 0.01 Å, which is averaged out in the structure that is given.", "The ground state leaves out spin–orbit coupling, which is strong on Rh, and can change or remove the moments, and with them the order and any gap."]}, "run_times": {"this_property": ["r²SCAN+rVV10 single point, 20 runs (spin-polarised): from 7 s (16 atoms, 96 k-points) to 54 s (32 atoms, 60 k-points) on 16 vCPUs, summing to 5.7 min.", "UppASD, classical Heisenberg Monte Carlo temperature scan with the model's ground state (2 spins and 12 couplings per cell, supercells of some thousands of spins): 2.1 min on 16 vCPUs (AMD EPYC).", "Together these used 2.1 vCPU-hours."]}}